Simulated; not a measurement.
{"material": "amorphous Zr₈₄La₁₆ oxide", "family": "amorphous high-κ oxides", "design": {"base": "Zr", "second": "La", "second_percent": 16, "third": null, "third_percent": 0, "fourth": null, "fourth_percent": 0, "nitrogen": 0}, "nominal_atomic_percent": {"La": 5.48, "O": 65.75, "Zr": 28.77}, "method": "One cell of this glass, which learned potentials quenched from the melt and DFT then relaxed. One cell's values scatter about the glass's. Springs kept the hot anions from pairing. So fast a quench leaves more disorder than a real glass has, and the composition may really crystallise or unmix. VASP then calculated the cells in r²SCAN+rVV10 at one k-point, without spin. A cell counts as relaxed if no force is over 0.15 eV/Å. A learned potential proposes how the ions follow a strain or a field, and directions in which it slides are pinned. That can leave one cell's modulus a fifth too high. The moduli are Voigt's averages, an upper bound. Neighbours are counted within 1.32 times the cation's usual distance to its three nearest anions, and their means are over the cations. The mean bond length averages each kind of bond's median. The formation energy is from the elements' crystals and molecules, whose runs had their own cutoff and k-meshes, with no correction. The electrons' responses are plain r²SCAN's. The spectrum is of independent electrons on a finer mesh, with the empty bands raised by HSE06's shift. Tauc's line is fitted where α is 30,000 to 200,000 per cm, and no gap is given where it ends well below the cells' lowest transitions. The index is at 633 nm, from ε∞ in a finite field, with that spectrum's dispersion.", "check_against_measurements": {"summary": "Against measurements on dense films and bulk glasses of oxides and oxynitrides, this method's mean error, and its root-mean-square error in a change, were: density 1% low and 5% (45 cases); Young's modulus 18% low and 21% (29 cases); index 1% high and 3% (34 cases); dielectric constant κ 3% low and 37% (76 cases); Tauc gap 13% low and 23% (31 cases, and 1 with no value). Over amorphous materials of all sorts, they were 1% high and 2% for 50 bond lengths, and 1% high and 13% for 53 coordination numbers. No formation energy or thermal conductivity was compared.", "properties": {"density": {"bar": "met", "least_change_taken_as_resolved": "12%"}, "Young's modulus": {"bar": "missed, with an error in a change of 21% (23% among films), against a bar of 11% and 64% for predicting no change", "least_change_taken_as_resolved": "26%"}, "refractive index": {"bar": "missed, with an error in a change of 4.1% among films, against a bar of 3.5% and 19% for predicting no change", "least_change_taken_as_resolved": "7%"}, "dielectric constant κ": {"bar": "missed, with an error in a change of 37% (45% among films), against a bar of 15% and 90% for predicting no change", "least_change_taken_as_resolved": "57%"}, "Tauc gap": {"bar": "missed, with an error in a change of 23%, against a bar of 9% and 39% for predicting no change", "least_change_taken_as_resolved": "26%"}, "mean bond length": {"bar": "missed, with an error in a change of 2.7% among films, against a bar of 2% and 22% for predicting no change", "least_change_taken_as_resolved": "4%"}, "mean coordination number": {"bar": "missed, with an error in a change of 13% (15% among films), against a bar of 10% and 69% for predicting no change", "least_change_taken_as_resolved": "17%"}}}, "known_limit": "In the comparison with measurements, five of nine films with much La or Zr had a calculated κ of 1.6 to 1.8 times the measured one, though two of LaLuO₃ had a third too little. So a rise in κ that comes from adding either may not be real.", "atoms_in_the_cell": {"La": 6, "O": 67, "Zr": 29}, "density_g_per_cm3": 5.774, "youngs_modulus_gpa": 138.825, "mean_coordination": 6.8, "mean_bond_length_angstrom": 2.217, "formation_energy_ev_per_atom": -3.715, "static_dielectric_constant": 22.336, "refractive_index": 2.181, "tauc_gap_ev": 5.229, "bulk_modulus_gpa": 127.163, "shear_modulus_gpa": 52.663, "electronic_dielectric_constant": 4.6, "hse06_gap_between_levels_at_gamma_ev": 5.158, "failures": [], "structure_from_the_learned_potential": {"cubic_cell_side_angstrom": 10.941, "positions_angstrom": {"La": [[4.3, 9.926, 1.772], [4.902, 4.232, 5.008], [0.878, 4.744, 5.581], [10.175, 4.043, 2.356], [5.662, 6.971, 10.738], [9.348, 7.197, 10.938]], "O": [[6.702, 10.745, 5.749], [5.752, 7.247, 4.112], [6.865, 5.344, 6.24], [9.383, 6.176, 7.415], [2.623, 0.652, 2.647], [8.866, 10.651, 4.397], [0.241, 0.454, 0.482], [3.356, 2.452, 4.516], [1.354, 3.497, 1.228], [0.794, 2.994, 3.946], [3.216, 4.432, 6.84], [8.568, 10.201, 0.246], [1.334, 6.271, 0.806], [0.341, 7.187, 9.568], [8.723, 2.462, 4.182], [7.39, 7.903, 1.513], [5.519, 6.216, 8.423], [2.523, 2.634, 9.92], [10.048, 0.553, 6.474], [10.1, 4.644, 10.722], [6.178, 5.591, 1.597], [0.977, 4.003, 8.317], [7.79, 5.865, 9.816], [2.189, 9.736, 6.417], [6.256, 1.131, 9.562], [3.692, 9.488, 4.251], [5.721, 9.365, 0.04], [8.505, 8.02, 3.95], [8.16, 3.117, 1.211], [4.18, 8.076, 6.528], [7.698, 8.283, 9.173], [0.216, 7.563, 5.423], [3.657, 7.498, 1.18], [7.021, 4.499, 3.713], [2.758, 0.551, 8.323], [5.587, 10.048, 8.168], [6.122, 3.671, 10.601], [2.847, 5.655, 9.714], [4.567, 2.522, 8.097], [10.174, 9.241, 7.48], [0.357, 1.223, 8.768], [9.29, 6.196, 2.132], [1.595, 9.536, 9.103], [7.275, 8.298, 6.438], [4.331, 0.311, 6.272], [1.538, 1.522, 6.261], [0.78, 5.645, 3.323], [8.026, 0.358, 7.878], [6.687, 2.428, 5.904], [1.534, 8.168, 3.2], [9.537, 5.276, 4.637], [1.855, 6.909, 7.107], [8.186, 3.506, 8.067], [5.734, 2.28, 3.34], [3.794, 0.424, 10.844], [7.71, 0.646, 2.167], [10.084, 3.086, 6.277], [10.383, 1.102, 2.593], [9.14, 2.043, 9.999], [10.179, 8.97, 2.153], [6.234, 9.946, 3.394], [0.875, 10.748, 4.359], [3.695, 8.018, 9.256], [2.997, 6.291, 4.631], [3.697, 4.594, 2.803], [4.362, 2.667, 1.223], [1.993, 9.559, 0.762]], "Zr": [[7.032, 10.096, 9.743], [0.763, 10.372, 2.315], [9.203, 1.103, 0.844], [7.32, 6.455, 3.129], [4.666, 2.205, 10.186], [2.759, 2.773, 2.527], [8.1, 9.534, 2.475], [2.586, 6.288, 2.523], [2.46, 2.649, 7.834], [10.448, 7.302, 3.529], [2.113, 7.802, 10.553], [7.396, 6.663, 7.722], [3.679, 9.618, 7.936], [5.947, 1.104, 7.361], [0.779, 10.738, 7.422], [6.194, 3.594, 1.828], [8.291, 4.043, 5.629], [2.858, 0.507, 4.891], [2.317, 8.069, 5.168], [5.597, 8.909, 5.149], [1.195, 4.485, 10.332], [3.591, 6.176, 7.926], [10.524, 1.494, 4.663], [8.534, 9.949, 6.274], [10.876, 7.396, 7.598], [7.107, 1.121, 4.132], [1.873, 0.358, 10.26], [8.123, 3.899, 10.089], [9.48, 1.939, 7.985]]}}, "structure_relaxed_by_dft": {"cubic_cell_side_angstrom": 10.938, "positions_angstrom": {"La": [[4.302, 9.899, 1.779], [4.89, 4.229, 5.002], [0.869, 4.74, 5.583], [10.157, 4.042, 2.361], [5.672, 6.986, 10.731], [9.342, 7.235, 0.013]], "O": [[6.72, 10.752, 5.757], [5.741, 7.281, 4.123], [6.864, 5.354, 6.221], [9.385, 6.149, 7.392], [2.62, 0.645, 2.652], [8.869, 10.65, 4.387], [0.231, 0.427, 0.473], [3.367, 2.432, 4.529], [1.357, 3.495, 1.222], [0.814, 2.975, 3.929], [3.207, 4.431, 6.841], [8.576, 10.182, 0.262], [1.331, 6.275, 0.804], [0.33, 7.208, 9.57], [8.73, 2.47, 4.161], [7.374, 7.917, 1.54], [5.526, 6.209, 8.421], [2.522, 2.637, 9.91], [10.041, 0.55, 6.472], [10.092, 4.646, 10.722], [6.163, 5.604, 1.607], [0.959, 4.001, 8.313], [7.792, 5.871, 9.813], [2.181, 9.737, 6.41], [6.266, 1.145, 9.56], [3.681, 9.473, 4.243], [5.729, 9.377, 0.044], [8.516, 8.022, 3.977], [8.154, 3.117, 1.207], [4.166, 8.07, 6.534], [7.694, 8.283, 9.18], [0.218, 7.532, 5.423], [3.66, 7.501, 1.18], [7.026, 4.506, 3.713], [2.75, 0.552, 8.316], [5.59, 10.057, 8.173], [6.117, 3.685, 10.594], [2.832, 5.677, 9.704], [4.557, 2.498, 8.076], [10.173, 9.226, 7.475], [0.36, 1.224, 8.774], [9.272, 6.199, 2.132], [1.604, 9.534, 9.102], [7.258, 8.298, 6.452], [4.343, 0.257, 6.263], [1.532, 1.516, 6.261], [0.788, 5.629, 3.312], [8.038, 0.344, 7.89], [6.696, 2.428, 5.899], [1.531, 8.152, 3.198], [9.548, 5.274, 4.619], [1.855, 6.908, 7.11], [8.186, 3.511, 8.061], [5.736, 2.293, 3.337], [3.799, 0.432, 10.839], [7.709, 0.644, 2.159], [10.088, 3.083, 6.261], [10.378, 1.091, 2.584], [9.132, 2.035, 9.987], [10.173, 8.953, 2.148], [6.233, 9.975, 3.41], [0.869, 10.736, 4.356], [3.708, 8.018, 9.249], [2.999, 6.278, 4.639], [3.7, 4.582, 2.814], [4.355, 2.668, 1.222], [1.993, 9.559, 0.757]], "Zr": [[7.049, 10.105, 9.742], [0.762, 10.358, 2.308], [9.206, 1.101, 0.836], [7.297, 6.474, 3.143], [4.665, 2.216, 10.181], [2.75, 2.765, 2.539], [8.111, 9.544, 2.488], [2.587, 6.289, 2.521], [2.45, 2.647, 7.827], [10.444, 7.285, 3.527], [2.121, 7.802, 10.538], [7.397, 6.651, 7.716], [3.681, 9.628, 7.938], [5.958, 1.102, 7.363], [0.771, 10.726, 7.432], [6.18, 3.609, 1.818], [8.288, 4.041, 5.613], [2.851, 0.49, 4.892], [2.313, 8.055, 5.177], [5.58, 8.946, 5.175], [1.184, 4.491, 10.335], [3.599, 6.178, 7.916], [10.525, 1.492, 4.659], [8.542, 9.932, 6.27], [10.873, 7.378, 7.592], [7.106, 1.127, 4.123], [1.875, 0.366, 10.26], [8.129, 3.904, 10.089], [9.484, 1.945, 7.978]]}}, "run_times": ["melt and quench on the learned potential PET-MAD-S 1.6 (with VASP's single points, to correct its pressure), 6 runs (97 to 102 atoms): 4,943 to 9,988 s each on 4 vCPUs (AMD EPYC, Intel Xeon).", "r²SCAN+rVV10 relaxation in VASP, 6 runs (97 to 102 atoms): 431 to 1,750 s each on 16 vCPUs (AMD EPYC).", "r²SCAN response to a field in VASP, 4 runs (97 to 102 atoms): 2,412 to 4,859 s each on 16 vCPUs (AMD EPYC, Intel Xeon).", "r²SCAN+rVV10 force constants in VASP, 4 runs (97 to 102 atoms): 529 to 1,660 s each on 16 vCPUs (AMD EPYC, Intel Xeon).", "r²SCAN+rVV10 elastic constants in VASP, 6 runs (97 to 102 atoms): 926 to 1,815 s each on 16 vCPUs (AMD EPYC).", "HSE06 levels in VASP, 4 runs (97 to 102 atoms): 230 to 502 s each on 16 vCPUs (AMD EPYC).", "r²SCAN optical spectrum in VASP, 4 runs (97 to 102 atoms): 1,069 to 1,736 s each on 16 vCPUs (AMD EPYC).", "r²SCAN response to a field in VASP (again, by damped steps, as the Born charges had missed their sum rule) (97 atoms): 3,254 s on 16 vCPUs (AMD EPYC)."]}